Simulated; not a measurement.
{"series": "Al(N(CH3)2)2(iPr-amd)* (iPr-amd is N,N'-diisopropylacetamidinate, C8H17N2), on the clean faces of conductors", "what_changes": "the face", "about": "These values are gathered from the members' own records, and the series may have further members that aren't given here. A pair of members is compared in the methods that have both. The methods disagree on it if two put it in opposite orders, each by more than any stated margin, and it's otherwise too close to tell if one is within that margin. Signs are counted likewise. A percentage is null where the mean size is within the margin. Agreement between methods doesn't show that they're right.", "quantities": [{"quantity": "the energy of Al(N(CH3)2)2(iPr-amd)(g) → Al(N(CH3)2)2(iPr-amd)*, in eV", "methods_and_checks": ["Plane-wave PAW DFT. rev-vdW-DF2 made the structures and vibrations, from starts that learned potentials proposed, and r²SCAN+rVV10, optB88-vdW and RPBE are single points on those structures. optB88-vdW is close kin to rev-vdW-DF2, so their agreement shows little, and RPBE has no dispersion, so it binds large fragments too weakly. A star marks what is adsorbed. Each fragment is alone in its cell on a clean face, where a film that grows is crowded and rough. Energies are electronic, with no zero-point energy unless they say so. Against 9 binding energies of H, O and small molecules on Ru, Rh and Ir, derived from measurements, the mean absolute error was 0.33 eV (29% of the mean size) in rev-vdW-DF2, 0.49 (43%) in r²SCAN+rVV10, 0.33 (29%) in optB88-vdW and 0.29 (25%) in RPBE. In rev-vdW-DF2, all of them were too strong. RPBE's error is mostly that of NH₃ and two alkanes, which it binds too weakly or not at all. In rev-vdW-DF2, 7 differences between them of over 0.2 eV (0.61 on average) were 25% off, and 100% had the right sign. So rev-vdW-DF2 missed our pass mark (0.2 eV and 25%, with differences under 50% off and 85% right in sign). Trends between faces are barely tested. No measured case had a halogen, a precursor or a large ligand, or was on Mo or a compound. In all 26 whole reactions that were checked against tabulated enthalpies (of metal halides, carbonyls and RuO₄), all four methods put the way from the gaseous precursor to the film too far uphill, by a mean 1.6 to 1.9 eV a molecule (47% to 57% of the mean size). Their spread doesn't show this error, and how it's shared among the steps is unknown."], "members": [{"member": "CoAl(110)", "rev-vdW-DF2": -1.98, "r²SCAN+rVV10": -2.08, "optB88-vdW": -2.14, "RPBE": 0.51}, {"member": "NiAl(100)", "rev-vdW-DF2": -3.0, "r²SCAN+rVV10": -3.28, "optB88-vdW": -3.15, "RPBE": 0.05}, {"member": "NiAl(110)", "rev-vdW-DF2": -1.99, "r²SCAN+rVV10": -2.17, "optB88-vdW": -2.16, "RPBE": 0.4}, {"member": "Ni₂Al₃(10-11)", "rev-vdW-DF2": -2.52, "r²SCAN+rVV10": -2.74, "optB88-vdW": -2.61, "RPBE": -0.23}, {"member": "η₂-CuAl(001)", "rev-vdW-DF2": -2.58, "r²SCAN+rVV10": -2.85, "optB88-vdW": -2.76, "RPBE": -0.36}, {"member": "θ-CuAl₂(001)", "rev-vdW-DF2": -2.22, "r²SCAN+rVV10": -2.43, "optB88-vdW": -2.35, "RPBE": -0.11}, {"member": "θ-CuAl₂(101)", "rev-vdW-DF2": -1.98, "r²SCAN+rVV10": -2.27, "optB88-vdW": -2.12, "RPBE": 0.2}], "agreement": {"margin": 0.05, "all methods but RPBE": {"on_each_member's_sign": {"agree": 7, "disagree": 0}, "on_each_pair's_order": {"agree": 18, "disagree": 0, "too_close_to_tell": 3}}, "all methods": {"on_each_member's_sign": {"agree": 3, "disagree": 3, "too_close_to_tell": 1}, "on_each_pair's_order": {"agree": 15, "disagree": 3, "too_close_to_tell": 3}}, "r²SCAN+rVV10 against rev-vdW-DF2": {"on_each_member's_sign": {"agree": 7, "disagree": 0}, "on_each_pair's_order": {"agree": 18, "disagree": 0, "too_close_to_tell": 3}, "mean_difference": -0.221, "mean_absolute_difference_as_percent_of_the_mean_size": 9.5, "mean_absolute_difference_in_changes_between_members_as_percent_of_their_mean_size": 17.3}, "optB88-vdW against rev-vdW-DF2": {"on_each_member's_sign": {"agree": 7, "disagree": 0}, "on_each_pair's_order": {"agree": 18, "disagree": 0, "too_close_to_tell": 3}, "mean_difference": -0.146, "mean_absolute_difference_as_percent_of_the_mean_size": 6.3, "mean_absolute_difference_in_changes_between_members_as_percent_of_their_mean_size": 7.7}, "RPBE against rev-vdW-DF2": {"on_each_member's_sign": {"agree": 3, "disagree": 3, "too_close_to_tell": 1}, "on_each_pair's_order": {"agree": 15, "disagree": 3, "too_close_to_tell": 3}, "mean_difference": 2.39, "mean_absolute_difference_as_percent_of_the_mean_size": 102.8, "mean_absolute_difference_in_changes_between_members_as_percent_of_their_mean_size": 75.4}}}]}